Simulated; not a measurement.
{"formula": "GaTaO4", "space_group": "C2/m", "property": "electric field gradients and quadrupole couplings", "method": {"name": "r²SCAN", "program": "dft", "known_error": "In our tests on 74 crystals, 83 quadrupole couplings of various elements lay typically 10% from the measured ones, and within 25% four times in five, though small ones can be far off."}, "notes": ["The gradients are for atoms at rest. Vzz is the tensor's principal value of largest size. A coupling is the size of eQVzz/h, for the isotope's tabulated quadrupole moment Q (Stone, IAEA, INDC(NDS)-0833, 2021). A site's number counts its element's sites in the structure's order.", "Spin–orbit coupling is left out, which can move the gradients at and beside Ta. In our tests it moved some heavy elements' by next to nothing, and Bi's in Bi₂Se₃ by over half.", "The remaining notes are on the crystal's structure and ground state.", "In a wide-gap oxide of Ti, V, Nb, Ta, Mo or W, the gap in r²SCAN is typically 0 to 15% below the measured edge of absorption, by our tests."], "caution": "Some of these results are doubtful; see the notes after them.", "values": {"sites": {"Ga": {"Vzz_1e21_V_per_m2": 3.69, "asymmetry": 0.23, "Vzz_axis": "at 22° to its shortest bond (to O)", "isotope": "69Ga", "quadrupole_coupling_size_MHz": 15.3, "highest_NQR_line_MHz": 7.69}, "Ta": {"Vzz_1e21_V_per_m2": 18.8, "asymmetry": 0.89, "isotope": "181Ta", "quadrupole_coupling_size_MHz": 1442, "highest_NQR_line_MHz": 283}, "O1": {"Vzz_1e21_V_per_m2": -4.15, "asymmetry": 0.88, "isotope": "17O", "quadrupole_coupling_size_MHz": 2.57, "highest_NQR_line_MHz": 0.693}, "O2": {"Vzz_1e21_V_per_m2": 3.45, "asymmetry": 0.25, "isotope": "17O", "quadrupole_coupling_size_MHz": 2.13, "highest_NQR_line_MHz": 0.633}, "O3": {"Vzz_1e21_V_per_m2": 2.82, "asymmetry": 0.83, "isotope": "17O", "quadrupole_coupling_size_MHz": 1.75, "highest_NQR_line_MHz": 0.476}, "O4": {"Vzz_1e21_V_per_m2": -7.27, "asymmetry": 0.74, "isotope": "17O", "quadrupole_coupling_size_MHz": 4.5, "highest_NQR_line_MHz": 1.24}}}, "structure": {"cell": {"a": 12.487, "b": 3.753, "c": 6.683, "beta": 106.94}, "sites": [["Ga", "4i", 0.0938, 0, 0.1951], ["Ta", "4i", 0.1911, 0, 0.769], ["O", "4i", 0.0647, 0, 0.8818], ["O", "4i", 0.1259, 0, 0.4925], ["O", "4i", 0.2722, 0, 0.1543], ["O", "4i", 0.3556, 0, 0.7932]], "relaxed_in": "r²SCAN", "starting_structure": "a calculated one from the Alexandria database"}, "ground_state": {"method": "r²SCAN", "program": "dft", "energy_above_hull_meV_per_atom": 58, "magnetic_order": "none"}, "notes_on_the_results": {"notes": ["By Löwdin's projections, Ga's p orbital along the axis of Vzz holds 0.40 electrons, and the two across it 0.43 each on average. These counts move charge from anions to cations, so they compare only between sites with like neighbours, and to about 0.03 electron. In our tests an imbalance of under 0.2 electron followed the gradient poorly.", "Where the asymmetry is near 1, Vzz's sign and axis say little.", "The remaining notes are on the crystal's structure and ground state.", "The crystal lies 58 meV per atom above another structure of this formula, one built by analogy with a form of InTaO₄, in space group P2/c."]}, "run_times": {"this_property": ["r²SCAN single point with electric field gradients (12 atoms, 240 k-points): 15 s on 4 vCPUs (AMD EPYC).", "r²SCAN single point (12 atoms, 240 k-points): 22 s on 4 vCPUs (AMD EPYC).", "Together these used 2.5 vCPU-minutes."]}}